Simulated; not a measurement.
{"formula": "Li2CdSiO4", "space_group": "Pmn2_1", "property": "Seebeck coefficient against doping and temperature", "of": {"carriers": "electrons"}, "method": {"name": "Boltzmann equation at a constant relaxation time, on HSE06's bands with spin–orbit coupling, as our own script fitted them to its levels and r²SCAN's", "program": "The DFT code and BoltzTraP2 26.3.1", "known_error": "In our only tests with gaps over 1 eV in r²SCAN, on three oxides and TiCoSb, whose gaps reach 2.2 eV, it fell short of all 14 measured coefficients, typically by a third."}, "notes": ["BoltzTraP2 interpolated the bands from 257 k-points that symmetry leaves distinct, and misses further points near the edges by about 1 meV.", "Each mass is that of one parabolic band with as many electrons and the same conductivity or Seebeck coefficient.", "The values without an axis are for grains of all orientations side by side.", "While one sign of carrier conducts, the coefficient depends on how the relaxation time changes with energy, and not on its length. The second set of values has scattering in proportion to the density of states, which in doped crystals missed measurements by more, nearly always falling short, and sometimes had the wrong sign.", "The highest power factor is sought among the dopings of 10¹⁷ to 10²¹ per cm³ that give the coefficient the carriers' own sign, and leave the Fermi level within 0.5 eV of the gap.", "Doping only moves the Fermi level in the static crystal's bands, which is crude at 10²¹ per cm³. Phonon drag and polarons are left out, and whether the crystal can be so doped or so heated isn't calculated.", "The remaining notes are on the crystal's structure and ground state.", "The gap in r²SCAN is typically 20 to 30% too narrow, by our tests."], "caution": "Some of these results are doubtful; see the notes after them.", "structure": {"cell": {"a": 6.505, "b": 5.323, "c": 5.043}, "sites": [["Li", "4b", 0.2495, 0.1703, 0], ["Cd", "2a", 0, 0.3226, 0.4962], ["Si", "2a", 0, 0.6871, 0.0071], ["O", "2a", 0, 0.3854, 0.9329], ["O", "2a", 0, 0.7112, 0.3305], ["O", "4b", 0.2024, 0.8272, 0.8831]], "relaxed_in": "r²SCAN", "starting_structure": "a calculated one from the Materials Cloud three-dimensional crystals database, as copied in the data set Massive Atomic Diversity"}, "values": {"net_doping_per_cm3": [1e+18, 1e+19, 1e+20, 1e+21], "seebeck_coefficient_microvolt_per_K": {"300 K": [-386, -198, -61, null], "600 K": [-477, -282, -112, null], "900 K": [-530, -334, -153, null]}, "seebeck_coefficient_with_scattering_by_density_of_states_microvolt_per_K": {"300 K": [-337, -155, -39, null], "600 K": [-428, -235, -78, null], "900 K": [-480, -285, -111, null]}, "seebeck_coefficient_by_axis_microvolt_per_K": {"a": {"300 K": [-386, -197, -61, null], "600 K": [-477, -282, -112, null], "900 K": [-530, -334, -153, null]}, "b": {"300 K": [-387, -198, -61, null], "600 K": [-477, -282, -112, null], "900 K": [-530, -334, -153, null]}, "c": {"300 K": [-386, -198, -61, null], "600 K": [-477, -282, -113, null], "900 K": [-531, -334, -153, null]}}, "conductivity_over_relaxation_time_1e18_per_ohm_m_s": {"300 K": [0.064, 0.64, 6.1, null], "600 K": [0.062, 0.62, 6.0, null], "900 K": [0.061, 0.6, 5.9, null]}, "conductivity_over_relaxation_time_by_axis_1e18_per_ohm_m_s": {"a": {"300 K": [0.075, 0.74, 7.1, null], "600 K": [0.073, 0.72, 7.0, null], "900 K": [0.071, 0.71, 6.8, null]}, "b": {"300 K": [0.056, 0.55, 5.3, null], "600 K": [0.054, 0.54, 5.2, null], "900 K": [0.053, 0.52, 5.1, null]}, "c": {"300 K": [0.062, 0.61, 5.9, null], "600 K": [0.06, 0.6, 5.8, null], "900 K": [0.059, 0.58, 5.7, null]}}, "fermi_level_above_the_conduction_band_bottom_eV": {"300 K": [-0.05, 0.02, 0.17, null], "600 K": [-0.16, -0.03, 0.16, null], "900 K": [-0.28, -0.1, 0.14, null]}, "conductivity_mass_in_electron_masses": {"300 K": [0.44, 0.44, 0.46, null], "600 K": [0.45, 0.45, 0.47, null], "900 K": [0.46, 0.47, 0.48, null]}, "seebeck_mass_in_electron_masses": {"300 K": [0.43, 0.44, 0.45, null], "600 K": [0.44, 0.44, 0.45, null], "900 K": [0.44, 0.45, 0.45, null]}, "highest_power_factor_over_relaxation_time_1e10_W_per_m_K2_s": {"300 K": 2.8, "600 K": 7.7, "900 K": 14}, "doping_at_that_power_factor_per_cm3": {"300 K": 3e+19, "600 K": 7e+19, "900 K": 1e+20}, "seebeck_coefficient_at_that_power_factor_microvolt_per_K": {"300 K": -129, "600 K": -131, "900 K": -135}, "gap_of_these_bands_eV": 4.57}, "ground_state": {"method": "r²SCAN", "program": "dft", "energy_above_hull_meV_per_atom": 0, "magnetic_order": "none"}, "notes_on_the_results": {"notes": ["The bands are r²SCAN's, corrected by a fit to HSE06's own levels at 41 k-points. Near the edges the fit misses a point that is left out of it by about 3 meV, on average.", "The bands have a gap of 4.57 eV, against a gap of 3.48 eV in r²SCAN with spin–orbit coupling.", "Within 0.3 eV of their bottom, the conduction bands have minima at Γ (one valley).", "A null Seebeck coefficient at one doping is where the Fermi level would lie over 0.5 eV beyond the gap, which wasn't calculated."]}, "run_times": {"this_property": ["r²SCAN+SOC single point with band energies, 7 runs (16 atoms, 72 k-points): from 9 s (bands at 10 k-points) to 33 s (bands at 73 k-points) on 16 vCPUs (AMD EPYC), summing to 2.1 min.", "Gaussian-process model of a hybrid's correction to the bands, 3 runs: 2 s each on 4 vCPUs (AMD EPYC), summing to 6 s.", "HSE06+SOC single point with band energies, 2 runs (16 atoms, 24 k-points, light settings): 79 s (bands at 13 k-points) and 1.7 min (bands at 18 k-points) on 16 vCPUs (AMD EPYC).", "BoltzTraP2, band interpolation and Boltzmann transport (16 atoms, 20 bands, 257 irreducible k-points): 7 s on 4 vCPUs (Intel Xeon).", "BoltzTraP2, band interpolation and search for valleys (16 atoms, 20 bands, 257 irreducible k-points): 3 s on 4 vCPUs (Intel Xeon).", "Together these used 83 vCPU-minutes."]}}